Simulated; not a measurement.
{"formula": "C10H12ClN3O3S", "space_group": "Cc", "property": "electric field gradients and quadrupole couplings", "method": {"name": "r²SCAN+rVV10", "program": "dft", "known_error": "In our tests on 74 crystals, 83 quadrupole couplings of various elements lay typically 10% from the measured ones, and within 25% four times in five, though small ones can be far off."}, "notes": ["The gradients are for atoms at rest. Vzz is the tensor's principal value of largest size. A coupling is the size of eQVzz/h, for the isotope's tabulated quadrupole moment Q (Stone, IAEA, INDC(NDS)-0833, 2021). A site's number counts its element's sites in the structure's order.", "Our tests had no ²H, and no ¹⁴N in a molecule. Where water or a CH₃, NH₃ or NH₄ group turns, a measured coupling is an average, and can be far smaller.", "The remaining notes are on the crystal's structure and ground state.", "In a crystal of molecules, the gap in r²SCAN+rVV10 was typically 35 to 45% narrower than by G₀W₀ in our tests."], "caution": "Some of these results are doubtful; see the notes after them.", "structure": {"cell": {"a": 8.343, "b": 15.532, "c": 10.253, "beta": 112.9}, "sites": [["C", "4a", 0, 0.004, 0], ["C", "4a", 0.0149, 0.1409, 0.3436], ["C", "4a", 0.1366, 0.0539, 0.5567], ["C", "4a", 0.1424, 0.1258, 0.4774], ["C", "4a", 0.2958, 0.2053, 0.9272], ["C", "4a", 0.3288, 0.2151, 0.0784], ["C", "4a", 0.3698, 0.1583, 0.1879], ["C", "4a", 0.3827, 0.21, 0.3048], ["C", "4a", 0.3729, 0.4887, 0.8662], ["C", "4a", 0.3781, 0.4167, 0.7876], ["H", "4a", -0.0211, 0.3814, 0.9577], ["H", "4a", 0.02, 0.1979, 0.2845], ["H", "4a", 0.1524, 0.4668, 0.2039], ["H", "4a", 0.1508, 0.4533, 0.3668], ["H", "4a", 0.2118, 0.1499, 0.8832], ["H", "4a", 0.2372, 0.044, 0.6611], ["H", "4a", 0.2351, 0.2631, 0.8685], ["H", "4a", 0.2742, 0.3875, 0.3084], ["H", "4a", 0.2763, 0.4055, 0.6842], ["H", "4a", 0.4176, 0.1932, 0.9144], ["H", "4a", 0.3887, 0.0899, 0.1853], ["H", "4a", 0.4924, 0.4393, 0.559], ["O", "4a", 0.2557, 0.2848, 0.5176], ["O", "4a", 0.3189, 0.295, 0.1256], ["O", "4a", 0.432, 0.1696, 0.6809], ["N", "4a", 0.2294, 0.4512, 0.308], ["N", "4a", 0.3546, 0.292, 0.2703], ["N", "4a", 0.4327, 0.1815, 0.4433], ["S", "4a", 0.3196, 0.1979, 0.5418], ["Cl", "4a", 0.0143, 0.489, 0.4866]], "relaxed_in": "r²SCAN+rVV10", "starting_structure": "a measured one from the Crystallography Open Database"}, "values": {"sites": {"C1": {"Vzz_1e21_V_per_m2": 2.62, "asymmetry": 0.11}, "C2": {"Vzz_1e21_V_per_m2": 3.26, "asymmetry": 0.22}, "C3": {"Vzz_1e21_V_per_m2": 3.2, "asymmetry": 0.21}, "C4": {"Vzz_1e21_V_per_m2": -2.18, "asymmetry": 0.13}, "C5": {"Vzz_1e21_V_per_m2": 1.38, "asymmetry": 0.16}, "C6": {"Vzz_1e21_V_per_m2": -3.96, "asymmetry": 0.04}, "C7": {"Vzz_1e21_V_per_m2": -0.95, "asymmetry": 0.82}, "C8": {"Vzz_1e21_V_per_m2": -1.96, "asymmetry": 0.46}, "C9": {"Vzz_1e21_V_per_m2": -3.24, "asymmetry": 0.13}, "C10": {"Vzz_1e21_V_per_m2": 2.94, "asymmetry": 0.23}, "H1": {"Vzz_1e21_V_per_m2": 2.54, "asymmetry": 0.24, "isotope": "2H", "quadrupole_coupling_size_MHz": 0.176, "highest_NQR_line_MHz": 0.143}, "H2": {"Vzz_1e21_V_per_m2": 2.76, "asymmetry": 0.07, "isotope": "2H", "quadrupole_coupling_size_MHz": 0.191, "highest_NQR_line_MHz": 0.146}, "H3": {"Vzz_1e21_V_per_m2": 2.6, "asymmetry": 0.05, "isotope": "2H", "quadrupole_coupling_size_MHz": 0.18, "highest_NQR_line_MHz": 0.137}, "H4": {"Vzz_1e21_V_per_m2": 2.36, "asymmetry": 0.05, "isotope": "2H", "quadrupole_coupling_size_MHz": 0.163, "highest_NQR_line_MHz": 0.124}, "H5": {"Vzz_1e21_V_per_m2": 2.82, "asymmetry": 0.05, "isotope": "2H", "quadrupole_coupling_size_MHz": 0.195, "highest_NQR_line_MHz": 0.148}, "H6": {"Vzz_1e21_V_per_m2": 2.81, "asymmetry": 0.05, "isotope": "2H", "quadrupole_coupling_size_MHz": 0.194, "highest_NQR_line_MHz": 0.148}, "H7": {"Vzz_1e21_V_per_m2": 2.82, "asymmetry": 0.04, "isotope": "2H", "quadrupole_coupling_size_MHz": 0.195, "highest_NQR_line_MHz": 0.148}, "H8": {"Vzz_1e21_V_per_m2": 2.02, "asymmetry": 0.05, "isotope": "2H", "quadrupole_coupling_size_MHz": 0.139, "highest_NQR_line_MHz": 0.106}, "H9": {"Vzz_1e21_V_per_m2": 2.72, "asymmetry": 0.06, "isotope": "2H", "quadrupole_coupling_size_MHz": 0.188, "highest_NQR_line_MHz": 0.144}, "H10": {"Vzz_1e21_V_per_m2": 2.74, "asymmetry": 0.02, "isotope": "2H", "quadrupole_coupling_size_MHz": 0.189, "highest_NQR_line_MHz": 0.143}, "H11": {"Vzz_1e21_V_per_m2": 3.01, "asymmetry": 0.06, "isotope": "2H", "quadrupole_coupling_size_MHz": 0.208, "highest_NQR_line_MHz": 0.159}, "H12": {"Vzz_1e21_V_per_m2": 2.84, "asymmetry": 0.07, "isotope": "2H", "quadrupole_coupling_size_MHz": 0.196, "highest_NQR_line_MHz": 0.151}, "O1": {"Vzz_1e21_V_per_m2": 11.5, "asymmetry": 0.18, "isotope": "17O", "quadrupole_coupling_size_MHz": 7.14, "highest_NQR_line_MHz": 2.13}, "O2": {"Vzz_1e21_V_per_m2": 17.6, "asymmetry": 0.32, "isotope": "17O", "quadrupole_coupling_size_MHz": 10.9, "highest_NQR_line_MHz": 3.2}, "O3": {"Vzz_1e21_V_per_m2": 11.6, "asymmetry": 0.19, "isotope": "17O", "quadrupole_coupling_size_MHz": 7.15, "highest_NQR_line_MHz": 2.13}, "N1": {"Vzz_1e21_V_per_m2": 3.07, "asymmetry": 0.28, "isotope": "14N", "quadrupole_coupling_size_MHz": 1.52, "highest_NQR_line_MHz": 1.24}, "N2": {"Vzz_1e21_V_per_m2": 12.2, "asymmetry": 0.27, "isotope": "14N", "quadrupole_coupling_size_MHz": 6.01, "highest_NQR_line_MHz": 4.9}, "N3": {"Vzz_1e21_V_per_m2": -9.25, "asymmetry": 0.49, "isotope": "14N", "quadrupole_coupling_size_MHz": 4.57, "highest_NQR_line_MHz": 4.0}, "S": {"Vzz_1e21_V_per_m2": 4.84, "asymmetry": 0.05, "isotope": "33S", "quadrupole_coupling_size_MHz": 8.13, "highest_NQR_line_MHz": 4.06}, "Cl": {"Vzz_1e21_V_per_m2": 2.53, "asymmetry": 0.58, "Vzz_axis": "at 68° to the line to its nearest atom, an H", "isotope": "35Cl", "quadrupole_coupling_size_MHz": 5.0, "highest_NQR_line_MHz": 2.64}}}, "ground_state": {"method": "r²SCAN+rVV10", "program": "dft", "energy_above_hull_meV_per_atom": 281, "magnetic_order": "none"}, "notes_on_the_results": {"notes": ["By Löwdin's projections, Cl's p orbital along the axis of Vzz holds 1.85 electrons, and the two across it 1.91 each on average. These counts move charge from anions to cations, so they compare only between sites with like neighbours, and to about 0.03 electron. In our tests an imbalance of under 0.2 electron followed the gradient poorly.", "Where the asymmetry is near 1, Vzz's sign and axis say little.", "The remaining notes are on the crystal's structure and ground state.", "Its volume ends 7% smaller than in the measured structure from which it began. The calculation leaves out thermal and zero-point expansion."]}, "run_times": {"this_property": ["r²SCAN+rVV10 single point with electric field gradients (60 atoms, 80 k-points): 58 s on 16 vCPUs (Intel Xeon).", "r²SCAN+rVV10 single point (60 atoms, 80 k-points): 60 s on 16 vCPUs (Intel Xeon).", "Together these used 31 vCPU-minutes."]}}